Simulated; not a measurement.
{"formula": "Ca4LaO(BO3)3", "space_group": "Cm", "property": "relaxed structure and ground state", "method": {"name": "r²SCAN+D4", "program": "dft", "in_general": "The crystal is relaxed with density functional theory in a plane-wave PAW code, using r²SCAN+D4, with spin. That is r²SCAN, a meta-GGA functional, with the D4 correction for dispersion forces. DFT starts from a learned potential's guess (PET-MAD or PET-OMat) where that lies near the starting structure, and from the starting structure too where the guess goes far. A few collinear magnetic orders are tried wherever a moment survives, and the relaxation keeps the starting symmetry unless such an order lowers it. All this is at 0 K, for perfectly ordered crystals, without zero-point energy, spin–orbit coupling or a Hubbard U. D4 adds an attraction between pairs of atoms, whose strength goes by their elements, their numbers of neighbours and their estimated charges, and a term for triples. For many elements the pairs' strength can change abruptly with the number of neighbours, which put steps of up to 40 meV per atom in the energies of their measured crystals as we scaled the cells. Such steps turned up with Be, Na, Mg, K, Ca, Cr, Mn, Fe, Co, Ni, Rb, Sr, Tc, Ru, Pd, In, Sn, Cs, Ba, Eu, Re, Os, Tl and Pb, though seldom with some of them. Smaller ones, of up to about 7 meV per atom, also turned up with some of the other elements, most often Mo and W."}, "notes": ["The dispersion term of r²SCAN+D4 can change abruptly with an atom's number of neighbours. As we scaled measured crystals' cells, this put steps of up to 25 meV per atom in the energies of some with Ca. We didn't check this crystal or its elements' references for such a step. One could make its cell and energy wrong."], "structure": {"cell": {"a": 8.125, "b": 16.003, "c": 3.62, "beta": 101.4}, "sites": [["Ca", "4b", 0, 0.1143, 0], ["Ca", "4b", 0.1287, 0.3184, 0.3379], ["La", "2a", 0.3531, 0, 0.6649], ["B", "2a", 0.7411, 0, 0.3764], ["B", "4b", 0.3133, 0.1957, 0.7584], ["O", "2a", 0.1729, 0, 0.0816], ["O", "2a", 0.5679, 0, 0.2783], ["O", "4b", 0.1602, 0.1687, 0.559], ["O", "4b", 0.3227, 0.2705, 0.9478], ["O", "4b", 0.3261, 0.4251, 0.4252], ["O", "4b", 0.4562, 0.1483, 0.7628]], "relaxed_in": "r²SCAN+D4", "starting_structure": "a measured one from the Crystallography Open Database", "before_relaxation": {"space_group": "Cm", "cell": {"a": 8.183, "b": 16.11, "c": 3.623, "beta": 101.36}, "sites": [["Ca", "4b", 0, 0.1138, 0], ["Ca", "4b", 0.124, 0.32, 0.3307], ["La", "2a", 0.3505, 0, 0.6651], ["B", "2a", 0.7419, 0, 0.3761], ["B", "4b", 0.3127, 0.1954, 0.7531], ["O", "2a", 0.1752, 0, 0.0811], ["O", "2a", 0.5707, 0, 0.2791], ["O", "4b", 0.1591, 0.1699, 0.5582], ["O", "4b", 0.3238, 0.2703, 0.9421], ["O", "4b", 0.3274, 0.4256, 0.4252], ["O", "4b", 0.454, 0.1478, 0.7587]]}}, "values": {"volume_Å3_per_atom": 12.82, "density_g_per_cm3": 3.54, "formation_energy_eV_per_atom": -3.244, "band_gap_eV": 4.99, "least_direct_gap_eV": 4.99, "magnetic_order": "none"}, "measured": ["Measured at an unlisted temperature: a = 8.183 Å, b = 16.110 Å, c = 3.623 Å and β = 101.36° (Zhurnal Neorganicheskoi Khimii 48, 5, 2003; COD 1510887). The relaxed volume is 1.5% smaller. In the measured cell, the relaxed fractional coordinates put every atom within 0.05 Å of its measured place."], "notes_on_the_results": {"notes": ["Relaxed Ca₄LaO(BO₃)₃: space group Cm, 18 atoms in the primitive cell, 12.82 Å³ per atom, 3.54 g/cm³", "Neighbours: Ca1 has 6 O at 2.29 to 2.41 Å [CaO₆ octahedron, angles 80 to 100°]. Ca2 has 8 O (6 at 2.32 to 2.56 and 2 at 2.95 to 2.97 Å). La has 6 O at 2.30 to 2.54 Å [LaO₆ octahedron, uneven bonds, angles 74 to 105°; 2 more O at 3.11 Å]. B1 and B2 have 3 O at 1.37 to 1.38 Å. O1 has 2 Ca at 2.29 Å and 2 La at 2.30 and 2.32 Å. O2 has 1 B at 1.38 Å, 2 La at 2.44 and 2.54 Å and 2 Ca at 2.95 Å. O3 and O5 have 1 B at 1.38 Å and 3 Ca at 2.32 to 2.52 Å. O4 has 1 B at 1.37 Å and 4 Ca (3 at 2.32 to 2.56 and 1 at 2.97 Å). O6 has 1 B at 1.38 Å, 2 Ca at 2.33 and 2.34 Å and 1 La at 2.52 Å. The shortest Ca–B distance is 2.74 Å, Ca–Ca 3.57 Å, La–La 3.62 Å and Ca–La 3.80 Å.", "Formation energy: −3.244 eV per atom, from fcc Ca (space group Fm-3m), double hcp La (space group P6_3/mmc), α-rhombohedral B (space group R-3m) and O₂ molecules.", "Magnetism: no moments survive from a start with parallel spins.", "Band gap (r²SCAN+D4): 4.99 eV, direct, at Γ."]}, "run_times": {"this_calculation": ["r²SCAN+D4 single point (18 atoms, 48 k-points, spin-polarised): 31 s on 4 vCPUs (Intel Xeon).", "r²SCAN+D4 single point (18 atoms, 192 k-points): 17 s on 16 vCPUs (Intel Xeon).", "r²SCAN+D4 relaxation (18 atoms, 48 k-points, 5 steps): 7 s on 16 vCPUs (AMD EPYC).", "r²SCAN+D4 single point with band energies (18 atoms, 48 k-points, bands at 94 k-points): 10 s on 16 vCPUs (AMD EPYC).", "r²SCAN+D4 single point with band energies (18 atoms, 48 k-points, bands at 20 k-points): 22 s on 4 vCPUs (Intel Xeon).", "Together these used 13 vCPU-minutes."]}}